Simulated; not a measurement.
{"formula": "Zn2Fe7O12", "space_group": "I4_1/amd", "property": "band gap", "method": {"name": "HSE06, without phonons or spin–orbit coupling", "program": "dft", "known_error": "In our tests on 44 magnetic insulators of 3d metals, HSE06 missed the measured gap, mostly an edge of absorption, by 0.7 eV on average, and was usually too wide."}, "notes": ["Those differ slightly, which adds to the error of any difference between the runs, and can by itself fail a check.", "The least direct gap is taken within one spin.", "HSE06 can hold up moments and open a false gap in a compound that is really a metal, as many with one d electron or a mixed valence are.", "The remaining notes are on the crystal's structure and ground state.", "r²SCAN+U can choose the wrong magnetic order, or give one to a crystal that really has none."], "caution": "Some of these results are doubtful; see the notes after them.", "structure": {"origin_choice": 2, "cell": {"a": 5.968, "c": 25.561}, "sites": [["Zn", "8e", 0, 0.25, 0.2082], ["Fe", "4a", 0, 0.75, 0.125], ["Fe", "8c", 0, 0, 0], ["Fe", "16h", 0, 0.0003, 0.333], ["O", "16h", 0, 0.0184, 0.4129], ["O", "16h", 0, 0.0183, 0.7467], ["O", "16h", 0, 0.0199, 0.079]], "relaxed_in": "r²SCAN+U (U = 2.5 eV on Fe)", "starting_structure": "a calculated one from the Materials Project"}, "values": {"band_gap_eV": 0.72, "gap_type": "between opposite spins", "valence_top_at": "Γ", "conduction_bottom_at": "Γ", "least_direct_gap_eV": 2.44, "least_direct_gap_at": "Γ", "sizes_of_the_largest_moments_within_atomic_spheres_μB": {"Fe": 4.06, "O": 0.3}}, "ground_state": {"method": "r²SCAN+U", "program": "dft", "energy_above_hull_meV_per_atom": 6, "band_gap_eV": 0.26, "magnetic_order": "ferrimagnetic"}, "notes_on_the_results": {"notes": ["The valence top is in the majority spin, and the conduction bottom in the other.", "HSE06's state is the lower of two that were found with the d or f orbitals filled differently, by 2 meV per atom."]}, "run_times": {"this_property": ["HSE06 single point with band energies (42 atoms, 25 k-points, bands at 4 k-points, spin-polarised): 2.0 min on 32 vCPUs (AMD EPYC).", "PBEsol+U single point, 2 runs (42 atoms, 9 k-points, spin-polarised): 12 to 34 s each on 4 vCPUs.", "PBEsol+U search for the lowest filling of the orbitals (42 atoms, 9 k-points, spin-polarised, light settings): 3.4 min on 4 vCPUs (Intel Xeon 6975P-C).", "HSE06 single point with band energies (42 atoms, 25 k-points, bands at 4 k-points, spin-polarised): 8.0 min on 32 vCPUs (AMD EPYC).", "HSE06 single point with band energies (42 atoms, 25 k-points, bands at 8 k-points, spin-polarised): 97 s on 32 vCPUs (AMD EPYC).", "Together these used 6.5 vCPU-hours."]}}